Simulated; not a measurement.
{"formula": "Cs3NbF8", "space_group": "P6_3mc", "property": "spin–orbit splittings at the band edges", "method": {"name": "r²SCAN with spin–orbit coupling", "program": "dft", "known_error": "In our tests on 11 semiconductors with no atom heavier than tellurium, r²SCAN's split-off energies were typically 5% under the measured ones (in Carrier and Wei, arXiv:cond-mat/0403409), while its gaps are usually too narrow, and its spin splittings have had only one test against measurement (Sakano et al., arXiv:1205.3005)."}, "notes": ["The bands, and so the gap, were made self-consistent with spin–orbit coupling, with no atom moved.", "Coordinates of k are in the reciprocal axes of the conventional cell.", "The remaining notes are on the crystal's structure and ground state.", "The gap of a halide in r²SCAN is typically 25 to 35% too narrow, by our tests."], "structure": {"cell": {"a": 8.955, "c": 6.939}, "sites": [["Cs", "6c", 0.1588, 0.8412, 0], ["Nb", "2b", "1/3", "2/3", 0.4961], ["F", "2a", 0, 0, 0.2534], ["F", "2b", "1/3", "2/3", 0.7791], ["F", "6c", 0.2113, 0.7887, 0.5675], ["F", "6c", 0.4298, 0.5702, 0.3116]], "relaxed_in": "r²SCAN", "starting_structure": "a guess, made by putting other elements into another crystal's structure, and relaxing or resizing it with learned potentials"}, "values": {"r²SCAN_gap_without_the_coupling_eV": 3.79, "r²SCAN_gap_with_the_coupling_eV": 3.76, "valence_top_at": "Γ", "conduction_bottom_at": "near k = (0, 0, 0.42)", "valence_spin_splitting_meV": 0, "valence_spin_splitting_coefficient_α_eV_Å": "under 0.05", "conduction_spin_splitting_meV": 0}, "ground_state": {"method": "r²SCAN", "program": "dft", "energy_above_hull_meV_per_atom": 0, "magnetic_order": "none"}, "notes_on_the_results": {"notes": ["Without the coupling, neither edge is a threefold level that lies clear of the other bands, so no split-off energy is given.", "Spins at the valence edge: the band's two branches lie within 1 meV of each other. Near Γ they have no splitting that is linear in k, or one with a coefficient under 0.05 eV Å.", "Spins at the conduction edge: the band's two branches lie within 1 meV of each other. The edge lies 0.075 Å⁻¹ from A, where time reversal makes them meet, and 1.8 meV lower than the band there. That is more than the splitting, so the edge has been moved by something else, and no linear coefficient describes it."]}, "run_times": {"this_property": ["r²SCAN+SOC single point with band energies (24 atoms, 36 k-points, with a search for the band edges over many further k-points): 97 s on 16 vCPUs (Intel Xeon)."]}}